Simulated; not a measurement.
{"formula": "Ba3YFe2O9", "space_group": "P3m1", "property": "infrared spectrum", "method": {"name": "r²SCAN+U (U = 2.5 eV on Fe), from the harmonic vibrations at Γ and the Born charges, with those charges from Berry phases, and with the electronic permittivity in HSE06", "program": "dft", "known_error": "In our tests of r²SCAN on 200 measured infrared and Raman lines of 41 crystals, half of the frequencies were within 1.6% and nine in ten within 7%, soft ones worst, but no intensity was compared with a measurement; none of those tests was on a magnet."}, "notes": ["In our tests HSE06's electronic permittivity was 5% below the measured one in MnO, and 7 to 25% below PBEsol+U's in four oxides.", "By symmetry, the optical modes are 23A1 + 29E, seen in both Raman and infrared spectra; and 6A2, seen in neither.", "Only a few kinds of bond are examined in naming a mode's motion, so it may also stretch others.", "The lines are at their harmonic, transverse frequencies. Stability away from Γ wasn't calculated. Intensities are areas, averaged over directions and for a mole of the formula as it's written. A relative one has the largest as 100, and is null where symmetry forbids the line. Brackets give the direction of the field that is absorbed. Only the main shares of the kinetic energy are given.", "The remaining notes are on the crystal's structure and ground state.", "In our tests on oxides, the gap in r²SCAN with a U missed measured ones by 0.5 eV on average, and was about as often too wide as too narrow.", "r²SCAN+U can choose the wrong magnetic order, or give one to a crystal that really has none."], "caution": "Some of these results are doubtful; see the notes after them.", "structure": {"cell": {"a": 5.823, "c": 14.363}, "sites": [["Ba", "1a", 0, 0, 0], ["Ba", "1a", 0, 0, 0.4993], ["Ba", "1b", "1/3", "2/3", 0.1521], ["Ba", "1b", "1/3", "2/3", 0.8541], ["Ba", "1c", "2/3", "1/3", 0.3392], ["Ba", "1c", "2/3", "1/3", 0.6631], ["Y", "1a", 0, 0, 0.2484], ["Y", "1a", 0, 0, 0.7503], ["Fe", "1b", "1/3", "2/3", 0.4088], ["Fe", "1b", "1/3", "2/3", 0.5896], ["Fe", "1c", "2/3", "1/3", 0.0915], ["Fe", "1c", "2/3", "1/3", 0.9061], ["O", "3d", 0.1799, 0.8201, 0.3427], ["O", "3d", 0.1803, 0.8197, 0.6552], ["O", "3d", 0.4757, 0.5243, 0.4979], ["O", "3d", 0.52, 0.48, 0.0117], ["O", "3d", 0.8195, 0.1805, 0.1662], ["O", "3d", 0.8279, 0.1721, 0.8368]], "relaxed_in": "r²SCAN+U (U = 2.5 eV on Fe)", "starting_structure": "a guess, made by putting other elements into another crystal's structure, and relaxing or resizing it with learned potentials"}, "values": {"infrared_active_lines": 52, "strongest_line_cm-1": 572, "its_intensity_km_per_mol": 2070, "total_intensity_km_per_mol": 15784, "highest_polar_longitudinal_frequency_cm-1": 772, "lines": [{"frequency_cm-1": 50, "symmetry": "A2", "relative_intensity": null, "raman_active": false, "kinetic_energy": "O 100%", "motion": "turns Fe₂O₉ groups"}, {"frequency_cm-1": 54, "symmetry": "E (⊥ c)", "relative_intensity": 0, "raman_active": true, "kinetic_energy": "Ba 55%, O 19%, Y 16%"}, {"frequency_cm-1": 61, "symmetry": "A1 (∥ c)", "relative_intensity": 4, "raman_active": true, "kinetic_energy": "Ba 91%"}, {"frequency_cm-1": 66, "symmetry": "E (⊥ c)", "relative_intensity": 0, "raman_active": true, "kinetic_energy": "Ba 68%, O 24%"}, {"frequency_cm-1": 72, "symmetry": "A1 (∥ c)", "relative_intensity": 4, "raman_active": true, "kinetic_energy": "Ba 91%"}, {"frequency_cm-1": 81, "symmetry": "E (⊥ c)", "relative_intensity": 1, "raman_active": true, "kinetic_energy": "O 47%, Ba 46%"}, {"frequency_cm-1": 82, "symmetry": "A1 (∥ c)", "relative_intensity": 2, "raman_active": true, "kinetic_energy": "Ba 97%"}, {"frequency_cm-1": 98, "symmetry": "A1 (∥ c)", "relative_intensity": 2, "raman_active": true, "kinetic_energy": "Ba 92%"}, {"frequency_cm-1": 99, "symmetry": "E (⊥ c)", "relative_intensity": 0, "raman_active": true, "kinetic_energy": "Ba 94%"}, {"frequency_cm-1": 100, "symmetry": "E (⊥ c)", "relative_intensity": 8, "raman_active": true, "kinetic_energy": "Ba 66%, O 31%"}, {"frequency_cm-1": 109, "symmetry": "E (⊥ c)", "relative_intensity": 0, "raman_active": true, "kinetic_energy": "Ba 96%"}, {"frequency_cm-1": 110, "symmetry": "A1 (∥ c)", "relative_intensity": 6, "raman_active": true, "kinetic_energy": "Ba 92%"}, {"frequency_cm-1": 123, "symmetry": "E (⊥ c)", "relative_intensity": 11, "raman_active": true, "kinetic_energy": "Ba 42%, O 42%"}, {"frequency_cm-1": 127, "symmetry": "A1 (∥ c)", "relative_intensity": 7, "raman_active": true, "kinetic_energy": "Ba 73%"}, {"frequency_cm-1": 130, "symmetry": "E (⊥ c)", "relative_intensity": 38, "raman_active": true, "kinetic_energy": "Ba 49%, O 31%"}, {"frequency_cm-1": 135, "symmetry": "A2", "relative_intensity": null, "raman_active": false, "kinetic_energy": "O 100%"}, {"frequency_cm-1": 142, "symmetry": "E (⊥ c)", "relative_intensity": 0, "raman_active": true, "kinetic_energy": "O 68%, Ba 16%"}, {"frequency_cm-1": 149, "symmetry": "A2", "relative_intensity": null, "raman_active": false, "kinetic_energy": "O 100%", "motion": "turns Fe₂O₉ groups"}, {"frequency_cm-1": 174, "symmetry": "A1 (∥ c)", "relative_intensity": 0, "raman_active": true, "kinetic_energy": "Fe 59%, O 33%", "motion": "shifts Fe₂O₉ groups"}, {"frequency_cm-1": 176, "symmetry": "E (⊥ c)", "relative_intensity": 0, "raman_active": true, "kinetic_energy": "O 77%, Fe 17%", "motion": "bends Fe₂O₉ groups"}, {"frequency_cm-1": 182, "symmetry": "A1 (∥ c)", "relative_intensity": 0, "raman_active": true, "kinetic_energy": "Y 69%, O 20%"}, {"frequency_cm-1": 195, "symmetry": "A2", "relative_intensity": null, "raman_active": false, "kinetic_energy": "O 100%", "motion": "bends Fe₂O₉ groups"}, {"frequency_cm-1": 198, "symmetry": "E (⊥ c)", "relative_intensity": 2, "raman_active": true, "kinetic_energy": "O 49%, Y 35%"}, {"frequency_cm-1": 202, "symmetry": "E (⊥ c)", "relative_intensity": 0, "raman_active": true, "kinetic_energy": "O 85%", "motion": "bends Fe₂O₉ groups"}, {"frequency_cm-1": 223, "symmetry": "E (⊥ c)", "relative_intensity": 66, "raman_active": true, "kinetic_energy": "Y 65%, O 27%"}, {"frequency_cm-1": 237, "symmetry": "A1 (∥ c)", "relative_intensity": 74, "raman_active": true, "kinetic_energy": "Y 65%, O 27%"}, {"frequency_cm-1": 250, "symmetry": "A2", "relative_intensity": null, "raman_active": false, "kinetic_energy": "O 100%", "motion": "bends Fe₂O₉ groups"}, {"frequency_cm-1": 259, "symmetry": "A2", "relative_intensity": null, "raman_active": false, "kinetic_energy": "O 100%", "motion": "bends Fe₂O₉ groups"}, {"frequency_cm-1": 271, "symmetry": "E (⊥ c)", "relative_intensity": 4, "raman_active": true, "kinetic_energy": "Fe 58%, Y 25%, O 16%"}, {"frequency_cm-1": 282, "symmetry": "E (⊥ c)", "relative_intensity": 6, "raman_active": true, "kinetic_energy": "O 91%", "motion": "bends Fe₂O₉ groups"}, {"frequency_cm-1": 297, "symmetry": "E (⊥ c)", "relative_intensity": 5, "raman_active": true, "kinetic_energy": "Fe 50%, O 41%"}, {"frequency_cm-1": 307, "symmetry": "E (⊥ c)", "relative_intensity": 2, "raman_active": true, "kinetic_energy": "O 92%", "motion": "bends Fe₂O₉ groups"}, {"frequency_cm-1": 309, "symmetry": "A1 (∥ c)", "relative_intensity": 60, "raman_active": true, "kinetic_energy": "Fe 41%, O 36%, Y 22%"}, {"frequency_cm-1": 316, "symmetry": "A1 (∥ c)", "relative_intensity": 3, "raman_active": true, "kinetic_energy": "Fe 52%, O 46%", "motion": "bends Fe₂O₉ groups"}, {"frequency_cm-1": 332, "symmetry": "E (⊥ c)", "relative_intensity": 0, "raman_active": true, "kinetic_energy": "O 95%", "motion": "bends Fe₂O₉ groups"}, {"frequency_cm-1": 335, "symmetry": "A1 (∥ c)", "relative_intensity": 26, "raman_active": true, "kinetic_energy": "O 68%, Fe 22%", "motion": "bends Fe₂O₉ groups"}, {"frequency_cm-1": 336, "symmetry": "E (⊥ c)", "relative_intensity": 0, "raman_active": true, "kinetic_energy": "O 97%", "motion": "bends Fe₂O₉ groups"}, {"frequency_cm-1": 392, "symmetry": "A1 (∥ c)", "relative_intensity": 2, "raman_active": true, "kinetic_energy": "O 85%", "motion": "bends Fe₂O₉ groups"}, {"frequency_cm-1": 396, "symmetry": "E (⊥ c)", "relative_intensity": 6, "raman_active": true, "kinetic_energy": "O 92%", "motion": "bends Fe₂O₉ groups"}, {"frequency_cm-1": 410, "symmetry": "E (⊥ c)", "relative_intensity": 15, "raman_active": true, "kinetic_energy": "O 67%, Fe 32%", "motion": "bends Fe₂O₉ groups"}, {"frequency_cm-1": 413, "symmetry": "E (⊥ c)", "relative_intensity": 2, "raman_active": true, "kinetic_energy": "O 89%", "motion": "bends Fe₂O₉ groups"}, {"frequency_cm-1": 419, "symmetry": "A1 (∥ c)", "relative_intensity": 5, "raman_active": true, "kinetic_energy": "O 60%, Fe 40%", "motion": "bends Fe₂O₉ groups"}, {"frequency_cm-1": 429, "symmetry": "E (⊥ c)", "relative_intensity": 4, "raman_active": true, "kinetic_energy": "O 76%, Fe 24%", "motion": "bends Fe₂O₉ groups"}, {"frequency_cm-1": 433, "symmetry": "A1 (∥ c)", "relative_intensity": 0, "raman_active": true, "kinetic_energy": "O 57%, Fe 43%", "motion": "bends Fe₂O₉ groups"}, {"frequency_cm-1": 443, "symmetry": "E (⊥ c)", "relative_intensity": 13, "raman_active": true, "kinetic_energy": "O 78%, Fe 20%", "motion": "stretches Fe–O"}, {"frequency_cm-1": 455, "symmetry": "A1 (∥ c)", "relative_intensity": 86, "raman_active": true, "kinetic_energy": "O 83%, Fe 15%", "motion": "stretches Fe–O"}, {"frequency_cm-1": 469, "symmetry": "E (⊥ c)", "relative_intensity": 9, "raman_active": true, "kinetic_energy": "O 91%", "motion": "stretches Fe–O"}, {"frequency_cm-1": 521, "symmetry": "A1 (∥ c)", "relative_intensity": 4, "raman_active": true, "kinetic_energy": "O 85%", "motion": "stretches Fe–O"}, {"frequency_cm-1": 526, "symmetry": "E (⊥ c)", "relative_intensity": 77, "raman_active": true, "kinetic_energy": "O 93%", "motion": "stretches Fe–O antisymmetrically"}, {"frequency_cm-1": 553, "symmetry": "E (⊥ c)", "relative_intensity": 12, "raman_active": true, "kinetic_energy": "O 89%", "motion": "stretches Fe–O antisymmetrically"}, {"frequency_cm-1": 560, "symmetry": "A1 (∥ c)", "relative_intensity": 15, "raman_active": true, "kinetic_energy": "O 94%", "motion": "stretches Fe–O symmetrically"}, {"frequency_cm-1": 572, "symmetry": "E (⊥ c)", "relative_intensity": 100, "raman_active": true, "kinetic_energy": "O 77%, Fe 23%", "motion": "stretches Fe–O antisymmetrically"}, {"frequency_cm-1": 579, "symmetry": "A1 (∥ c)", "relative_intensity": 4, "raman_active": true, "kinetic_energy": "O 91%", "motion": "stretches Fe–O symmetrically"}, {"frequency_cm-1": 587, "symmetry": "E (⊥ c)", "relative_intensity": 15, "raman_active": true, "kinetic_energy": "O 93%", "motion": "stretches Fe–O antisymmetrically"}, {"frequency_cm-1": 605, "symmetry": "A1 (∥ c)", "relative_intensity": 1, "raman_active": true, "kinetic_energy": "O 86%", "motion": "stretches Fe–O symmetrically"}, {"frequency_cm-1": 656, "symmetry": "A1 (∥ c)", "relative_intensity": 57, "raman_active": true, "kinetic_energy": "O 91%", "motion": "stretches Fe–O symmetrically"}, {"frequency_cm-1": 738, "symmetry": "A1 (∥ c)", "relative_intensity": 0, "raman_active": true, "kinetic_energy": "O 93%", "motion": "stretches Fe–O symmetrically"}, {"frequency_cm-1": 771, "symmetry": "A1 (∥ c)", "relative_intensity": 0, "raman_active": true, "kinetic_energy": "O 94%", "motion": "stretches Fe–O symmetrically"}]}, "ground_state": {"method": "r²SCAN+U", "program": "dft", "energy_above_hull_meV_per_atom": 8, "magnetic_order": "ferrimagnetic", "kind_of_order_is_decided_in_this_method": false}, "notes_on_the_results": {"notes": ["For one entry of the Born tensor of the site Y2, r²SCAN+U gives 2.09 e and HSE06 gives 4.88 e. So large a difference is rare in our runs, and either calculation's Born charges may be far off, as may any figure that rests on them.", "The second strongest line, at 455 cm⁻¹, is 86% as strong as the strongest, so a small error could make them change places.", "The Born charges, as means over directions and each element's atoms, are 2.88 for Ba, 4.95 for Y, 3.83 for Fe and −2.36 for O. A line's dipole needn't follow from the mean Born charges, since their principal values run from 1.58 to 4.01 for Ba, from 2.09 to 7.69 for Y, from 2.48 to 6.92 for Fe and from −5.68 to −0.39 for O.", "The remaining notes are on the crystal's structure and ground state.", "The crystal's relaxation began in space group P6_3/mmc with 30 atoms in the primitive cell, and didn't keep that symmetry.", "Another structure of this formula, one built by analogy with a form of Ba₃YRu₂O₉, in space group Cmc2_1, lies 6 meV per atom below the crystal.", "The magnetic order is undecided, since the states that were compared may fill their orbitals differently.", "Against the structure on which the magnetic orders were first compared, the lowest one's relaxation shifts atoms by up to 0.15 Å."]}, "run_times": {"this_property": ["r²SCAN+U finite-difference Γ-point phonons with their ground state (30 atoms, 144 k-points, spin-polarised): 30 min on 16 vCPUs (AMD EPYC).", "r²SCAN+U single point with Berry-phase polarisation, 49 runs (30 atoms, 147 k-points, spin-polarised): 27 s to 3.1 min each on 16 vCPUs, summing to 59 min.", "HSE06 single point (30 atoms, 36 k-points, spin-polarised): 2.3 min on 16 vCPUs (AMD EPYC).", "HSE06 DFPT permittivity and Born charges with their ground state (30 atoms, 36 k-points, further k-points of its own for the field's response, spin-polarised): 18 min on 32 vCPUs (AMD EPYC).", "Together these used 34 vCPU-hours."]}}